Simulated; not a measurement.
{"formula": "ScTa4B6", "space_group": "Cmmm", "property": "electric field gradients and quadrupole couplings", "method": {"name": "r²SCAN", "program": "dft", "known_error": "In our tests on 74 crystals, 83 quadrupole couplings of various elements lay typically 10% from the measured ones, and within 25% four times in five, though small ones can be far off."}, "notes": ["The gradients are for atoms at rest. Vzz is the tensor's principal value of largest size. A coupling is the size of eQVzz/h, for the isotope's tabulated quadrupole moment Q (Stone, IAEA, INDC(NDS)-0833, 2021). A site's number counts its element's sites in the structure's order.", "Spin–orbit coupling is left out, which can move the gradients at and beside Ta. In our tests it moved some heavy elements' by next to nothing, and Bi's in Bi₂Se₃ by over half."], "caution": "Some of these results are doubtful; see the notes after them.", "structure": {"cell": {"a": 3.139, "b": 22.796, "c": 3.327}, "sites": [["Sc", "2a", 0, 0, 0], ["Ta", "4i", 0, 0.3849, 0], ["Ta", "4j", 0, 0.1946, 0.5], ["B", "4i", 0, 0.2731, 0], ["B", "4j", 0, 0.0828, 0.5], ["B", "4j", 0, 0.4598, 0.5]], "relaxed_in": "r²SCAN", "starting_structure": "a calculated one, made by putting other elements into a structure from the Materials Project or the Crystallography Open Database and relaxing it with the learned potential PET-OMat"}, "values": {"sites": {"Sc": {"Vzz_1e21_V_per_m2": 1.13, "asymmetry": 0.19, "isotope": "45Sc", "quadrupole_coupling_size_MHz": 6.03, "highest_NQR_line_MHz": 1.29}, "Ta1": {"Vzz_1e21_V_per_m2": 10.0, "asymmetry": 0.25, "isotope": "181Ta", "quadrupole_coupling_size_MHz": 769, "highest_NQR_line_MHz": 164}, "Ta2": {"Vzz_1e21_V_per_m2": 10.9, "asymmetry": 0.0, "isotope": "181Ta", "quadrupole_coupling_size_MHz": 838, "highest_NQR_line_MHz": 180}, "B1": {"Vzz_1e21_V_per_m2": -0.3, "asymmetry": 0.62, "Vzz_axis": "along c", "isotope": "11B", "quadrupole_coupling_size_MHz": 0.297, "highest_NQR_line_MHz": 0.158}, "B2": {"Vzz_1e21_V_per_m2": -0.18, "asymmetry": 0.13, "Vzz_axis": "along c", "isotope": "11B", "quadrupole_coupling_size_MHz": 0.174, "highest_NQR_line_MHz": 0.087}, "B3": {"Vzz_1e21_V_per_m2": -0.31, "asymmetry": 0.75, "Vzz_axis": "along c", "isotope": "11B", "quadrupole_coupling_size_MHz": 0.302, "highest_NQR_line_MHz": 0.165}}}, "ground_state": {"method": "r²SCAN", "program": "dft", "energy_above_hull_meV_per_atom": 0, "magnetic_order": "none"}, "notes_on_the_results": {"notes": ["By Löwdin's projections, B1's p orbital along the axis of Vzz holds 0.94 electrons, and the two across it 0.87 each on average; B2's p orbital along the axis of Vzz holds 0.94 electrons, and the two across it 0.88 each on average; B3's p orbital along the axis of Vzz holds 0.96 electrons, and the two across it 0.84 each on average. These counts move charge from anions to cations, so they compare only between sites with like neighbours, and to about 0.03 electron. In our tests an imbalance of under 0.2 electron followed the gradient poorly.", "At Sc, Ta1 and Ta2, a coarser mesh of k-points may change the gradient by up to a quarter, or by 0.04 × 10²¹ V/m² where it is small."]}, "run_times": {"this_property": ["r²SCAN single point with electric field gradients, 2 runs (11 atoms): 7 s (880 k-points) and 12 s (1,600 k-points) on 16 vCPUs (AMD EPYC).", "r²SCAN single point (11 atoms, 880 k-points): 9 s on 16 vCPUs (AMD EPYC).", "Together these used 7.5 vCPU-minutes."]}}